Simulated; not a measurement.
{"formula": "Hf3Co4Si4", "space_group": "Immm", "property": "relaxed structure and formation energy", "method": {"name": "r²SCAN", "program": "dft", "known_error": "On magnetic metals in our tests, it missed measured formation enthalpies by 0.08 eV per atom and volumes by 2% on average. Its competing phases and elements may have used any of our builds. Put on one zero, their energies agreed within 0.13 meV per atom in nine of ten, but about one magnetic run in fifty ended in another state."}, "notes": ["A learned potential took the relaxation's first steps, and DFT finished it. No distortion of lower symmetry was looked for, except any that an order of spins or orbitals brings, so the crystal may be unstable against one.", "The values with spin–orbit coupling rest on a further run, with no atom moved and the spins started along c. All the others leave it out.", "The hull is built from a list of measured and predicted phases of these elements, in the same method. Most of those were relaxed by a learned potential and then loosely by DFT, which in a few left the potential's cell as it was.", "In our tests the cohesive energies of 22 transition metals missed by 0.4 eV per atom on average, and a compound carries its elements' errors in proportion.", "The states at the Fermi level are averaged over about 0.1 eV.", "A label such as Hf1 counts that element's sites, in the structure's order.", "The formation energy is relative to hcp Hf, ferromagnetic fcc Co (lower in r²SCAN than its usual form) and diamond Si.", "Our list of phases has no other structure of this formula, so none was compared.", "r²SCAN puts the magnetic metals Cr, Fe and Co too low in energy beside many of their compounds, so one that has been made can seem unstable, most of all where that element is among its competing phases. In our tests, the formation energies of CoSb, Co₂P, Zr₂Co, HfCo₂, FeGe, FeSi and Cr₃Si lay about 0.1 to 0.2 eV per atom above measured ones, but those of Pt's alloys with Cr or Fe (CrPt₃, FePt, FePt₃ and Fe₃Pt) lay about as far below.", "r²SCAN can give a metal moments that are too large, or that the real one lacks, and can choose the wrong order."], "structure": {"cell": {"a": 3.767, "b": 6.388, "c": 12.539}, "sites": [["Hf", "2a", 0, 0, 0], ["Hf", "4j", 0.5, 0, 0.3721], ["Co", "8l", 0, 0.3019, 0.3241], ["Si", "4h", 0, 0.1955, 0.5], ["Si", "4i", 0, 0, 0.2167]], "relaxed_in": "r²SCAN", "before_relaxation": {"source": "a calculated one from the Alexandria database", "space_group": "Immm", "cell": {"a": 3.763, "b": 6.458, "c": 12.61}, "sites": [["Hf", "2a", 0, 0, 0], ["Hf", "4j", 0.5, 0, 0.3726], ["Co", "8l", 0, 0.3009, 0.3249], ["Si", "4h", 0, 0.194, 0.5], ["Si", "4i", 0, 0, 0.2165]]}}, "values": {"formation_energy_eV_per_atom": -0.737, "energy_above_hull_meV_per_atom": 14, "cohesive_energy_eV_per_atom": 5.89, "band_gap_eV": 0.0, "states_at_fermi_level_per_eV_per_atom": 0.44, "unenhanced_sommerfeld_coefficient_mJ_per_K2_per_mol_of_atoms": 1.04, "density_g_per_cm3": 9.73, "volume_Å3_per_atom": 13.71, "magnetic_order": "ferromagnetic", "kind_of_order_is_decided_in_this_method": true, "net_moment_μB_per_formula_unit": 1.91, "formation_energy_with_spin_orbit_eV_per_atom": -0.739, "band_gap_with_spin_orbit_eV": 0.0, "states_at_fermi_level_with_spin_orbit_per_eV_per_atom": 0.46, "dimensions_of_bonding": 3, "is_polar": false, "nearest_neighbours_Å": {"Co–Si": 2.31, "Hf–Si": 2.71}, "neighbours": {"Hf1": "6 Si (4 at 2.71 and 2 at 2.72 Å), 8 Co at 3.16 Å and 4 Hf at 3.57 Å", "Hf2": "6 Si (2 at 2.71 and 4 at 2.77 Å), 6 Co (4 at 2.76 and 2 at 2.77 Å) and 3 Hf (1 at 3.21 and 2 at 3.57 Å) [2 more Si at 3.38 Å]", "Co": "4 Si (1 at 2.31, 2 at 2.33 and 1 at 2.35 Å), 3 Co (1 at 2.53 and 2 at 2.73 Å) and 5 Hf (2 at 2.76, 1 at 2.77 and 2 at 3.16 Å)", "Si1": "2 Co at 2.31 Å, 1 Si at 2.50 Å and 6 Hf (2 at 2.71 and 4 at 2.77 Å)", "Si2": "6 Co (4 at 2.33 and 2 at 2.35 Å) and 3 Hf (2 at 2.71 and 1 at 2.72 Å)"}, "lowest_mixture_of_other_formulas": [{"formula": "HfCoSi", "space_group": "Pnma", "share_of_atoms": 0.545, "formation_energy_eV_per_atom": -0.804, "structure_is_from": "the Materials Project"}, {"formula": "HfCo2Si2", "space_group": "I4/mmm", "share_of_atoms": 0.455, "formation_energy_eV_per_atom": -0.689, "structure_is_from": "the Materials Project"}], "energy_above_that_mixture_meV_per_atom": 14}, "notes_on_the_results": {"notes": ["The relaxed crystal is itself among the listed phases, one from Alexandria."]}, "run_times": {"relaxation_and_ground_state": ["The learned potential PET-OMat, first guess at the structure, which DFT may not use (11 atoms): 7 s on 4 vCPUs (AMD EPYC).", "r²SCAN single point, 11 runs: from 8 s (11 atoms, 240 k-points, light settings) to 2.2 min (11 atoms, 768 k-points, spin-polarised) on 4 vCPUs, summing to 8.9 min.", "r²SCAN single point, 5 runs (spin-polarised): from 17 s (22 atoms, 144 k-points, light settings) to 2.2 min (44 atoms, 192 k-points) on 16 vCPUs (AMD EPYC), summing to 4.8 min.", "r²SCAN single point, 3 runs (22 atoms, spin-polarised): from 4 s (150 k-points, light settings) to 4 s (384 k-points) on one H100 GPU, summing to 12 s.", "r²SCAN relaxation, 3 runs (spin-polarised): from 20 s (11 atoms, 240 k-points, 5 steps) to 29 s (22 atoms, 150 k-points, 4 steps) on 16 vCPUs (AMD EPYC), summing to 77 s.", "r²SCAN relaxation (44 atoms, 72 k-points, spin-polarised, 5 steps): 6 s on one H100 GPU.", "r²SCAN single point (11 atoms, 240 k-points, spin-polarised, light settings): 4.2 min on 4 vCPUs (AMD EPYC).", "r²SCAN single point, 5 runs (22 atoms, spin-polarised, light settings): from 35 s (144 k-points) to 1.7 min (120 k-points) on 16 vCPUs (AMD EPYC), summing to 5.6 min.", "r²SCAN single point (22 atoms, 150 k-points, spin-polarised, light settings): 11 s on one H100 GPU.", "r²SCAN single point with band energies (11 atoms, 768 k-points, bands at 249 k-points, spin-polarised): 38 s on 16 vCPUs (AMD EPYC).", "r²SCAN single point with density of states (11 atoms, 135 k-points, 1,080-point k-mesh for the density of states, spin-polarised): 24 s on 16 vCPUs (Intel Xeon).", "r²SCAN+SOC single point with density of states (11 atoms, 135 k-points, 1,080-point k-mesh for the density of states): 17 s on one H100 GPU.", "Together these used 4.3 vCPU-hours and 46 s of an H100."]}}